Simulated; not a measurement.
{"formula": "Dy3CuSnS7", "space_group": "P6_3", "property": "infrared spectrum", "method": {"name": "r²SCAN, from the harmonic vibrations at Γ and the Born charges", "program": "our DFT code", "known_error": "In our tests of r²SCAN on 200 measured infrared and Raman lines of 41 crystals, half of the frequencies were within 1.6% and nine in ten within 7%, soft ones worst, but no intensity was compared with a measurement; none of those tests used our PAW files with 4f in the core."}, "notes": ["By symmetry, the optical modes are 12E2, seen in Raman spectra alone; 11A + 11E1, seen in both Raman and infrared spectra; and 12B, seen in neither.", "Only a few kinds of bond are examined in naming a mode's motion, so it may also stretch others.", "The lines are at their harmonic, transverse frequencies. Stability away from Γ wasn't calculated. Intensities are areas, averaged over directions and for a mole of the formula as it's written. A relative one has the largest as 100, and is null where symmetry forbids the line. Brackets give the direction of the field that is absorbed. Only the main shares of the kinetic energy are given.", "The values leave out spin–orbit coupling.", "The remaining notes are on the crystal's structure and ground state.", "Dy is calculated as trivalent, with its 4f electrons held in the core, so their moment and levels are left out. Its PAW file is pslibrary's, regenerated with an added f projector that was set by agreement with VASP.", "r²SCAN puts Cu's and Ag's filled d levels too high, so such a compound's gap is typically 0.6 to 1.1 eV too narrow, and can close.", "The ground state's values with spin–orbit coupling are our DFT code's without it, plus the changes that VASP finds in r²SCAN, since our DFT code can't add it with our PAW files that hold 4f electrons in the core."], "caution": "Some of these results are doubtful; see the notes after them.", "structure": {"cell": {"a": 9.712, "c": 6.245}, "sites": [["Dy", "6c", 0.1532, 0.3602, 0], ["Cu", "2a", 0, 0, 0.1158], ["Sn", "2b", "1/3", "2/3", 0.4348], ["S", "2b", "1/3", "2/3", 0.8162], ["S", "6c", 0.0825, 0.5607, 0.2544], ["S", "6c", 0.1165, 0.2613, 0.5823]], "relaxed_in": "r²SCAN", "starting_structure": "a calculated one from the Materials Project"}, "values": {"infrared_active_lines": 22, "strongest_line_cm-1": 203, "its_intensity_km_per_mol": 1107, "total_intensity_km_per_mol": 4552, "highest_polar_longitudinal_frequency_cm-1": 398, "lines": [{"frequency_cm-1": 35, "symmetry": "A (∥ c)", "relative_intensity": 0, "raman_active": true, "kinetic_energy": "Dy 87%"}, {"frequency_cm-1": 58, "symmetry": "B", "relative_intensity": null, "raman_active": false, "kinetic_energy": "Cu 95%"}, {"frequency_cm-1": 63, "symmetry": "E2", "relative_intensity": null, "raman_active": true, "kinetic_energy": "Dy 81%"}, {"frequency_cm-1": 72, "symmetry": "E1 (⊥ c)", "relative_intensity": 0, "raman_active": true, "kinetic_energy": "Dy 80%"}, {"frequency_cm-1": 72, "symmetry": "A (∥ c)", "relative_intensity": 2, "raman_active": true, "kinetic_energy": "Cu 89%"}, {"frequency_cm-1": 73, "symmetry": "B", "relative_intensity": null, "raman_active": false, "kinetic_energy": "Dy 94%"}, {"frequency_cm-1": 78, "symmetry": "E2", "relative_intensity": null, "raman_active": true, "kinetic_energy": "Dy 47%, Sn 41%"}, {"frequency_cm-1": 83, "symmetry": "B", "relative_intensity": null, "raman_active": false, "kinetic_energy": "Dy 57%, Sn 29%"}, {"frequency_cm-1": 87, "symmetry": "E1 (⊥ c)", "relative_intensity": 3, "raman_active": true, "kinetic_energy": "Sn 50%, Dy 35%"}, {"frequency_cm-1": 91, "symmetry": "E2", "relative_intensity": null, "raman_active": true, "kinetic_energy": "Dy 87%"}, {"frequency_cm-1": 96, "symmetry": "E2", "relative_intensity": null, "raman_active": true, "kinetic_energy": "Dy 45%, Sn 31%, S 18%"}, {"frequency_cm-1": 100, "symmetry": "E1 (⊥ c)", "relative_intensity": 4, "raman_active": true, "kinetic_energy": "Dy 66%, Cu 18%"}, {"frequency_cm-1": 111, "symmetry": "E2", "relative_intensity": null, "raman_active": true, "kinetic_energy": "Cu 54%, S 30%"}, {"frequency_cm-1": 117, "symmetry": "E1 (⊥ c)", "relative_intensity": 22, "raman_active": true, "kinetic_energy": "Dy 39%, Cu 37%, S 24%"}, {"frequency_cm-1": 118, "symmetry": "A (∥ c)", "relative_intensity": 3, "raman_active": true, "kinetic_energy": "Sn 49%, S 26%, Dy 25%"}, {"frequency_cm-1": 121, "symmetry": "B", "relative_intensity": null, "raman_active": false, "kinetic_energy": "Dy 91%"}, {"frequency_cm-1": 143, "symmetry": "A (∥ c)", "relative_intensity": 6, "raman_active": true, "kinetic_energy": "Dy 93%"}, {"frequency_cm-1": 147, "symmetry": "B", "relative_intensity": null, "raman_active": false, "kinetic_energy": "Dy 42%, Sn 39%, S 19%"}, {"frequency_cm-1": 172, "symmetry": "B", "relative_intensity": null, "raman_active": false, "kinetic_energy": "S 93%"}, {"frequency_cm-1": 181, "symmetry": "A (∥ c)", "relative_intensity": 0, "raman_active": true, "kinetic_energy": "S 93%"}, {"frequency_cm-1": 186, "symmetry": "E2", "relative_intensity": null, "raman_active": true, "kinetic_energy": "S 85%"}, {"frequency_cm-1": 194, "symmetry": "E1 (⊥ c)", "relative_intensity": 18, "raman_active": true, "kinetic_energy": "S 89%"}, {"frequency_cm-1": 196, "symmetry": "A (∥ c)", "relative_intensity": 85, "raman_active": true, "kinetic_energy": "S 76%, Dy 16%"}, {"frequency_cm-1": 203, "symmetry": "E1 (⊥ c)", "relative_intensity": 100, "raman_active": true, "kinetic_energy": "S 89%"}, {"frequency_cm-1": 208, "symmetry": "A (∥ c)", "relative_intensity": 2, "raman_active": true, "kinetic_energy": "S 87%"}, {"frequency_cm-1": 211, "symmetry": "E2", "relative_intensity": null, "raman_active": true, "kinetic_energy": "S 95%"}, {"frequency_cm-1": 213, "symmetry": "E1 (⊥ c)", "relative_intensity": 48, "raman_active": true, "kinetic_energy": "S 91%"}, {"frequency_cm-1": 216, "symmetry": "B", "relative_intensity": null, "raman_active": false, "kinetic_energy": "S 92%"}, {"frequency_cm-1": 227, "symmetry": "E2", "relative_intensity": null, "raman_active": true, "kinetic_energy": "S 91%"}, {"frequency_cm-1": 228, "symmetry": "E1 (⊥ c)", "relative_intensity": 49, "raman_active": true, "kinetic_energy": "S 92%"}, {"frequency_cm-1": 235, "symmetry": "E2", "relative_intensity": null, "raman_active": true, "kinetic_energy": "S 95%"}, {"frequency_cm-1": 243, "symmetry": "A (∥ c)", "relative_intensity": 4, "raman_active": true, "kinetic_energy": "S 92%"}, {"frequency_cm-1": 246, "symmetry": "B", "relative_intensity": null, "raman_active": false, "kinetic_energy": "S 97%"}, {"frequency_cm-1": 267, "symmetry": "B", "relative_intensity": null, "raman_active": false, "kinetic_energy": "S 97%"}, {"frequency_cm-1": 269, "symmetry": "E2", "relative_intensity": null, "raman_active": true, "kinetic_energy": "S 94%"}, {"frequency_cm-1": 282, "symmetry": "E1 (⊥ c)", "relative_intensity": 16, "raman_active": true, "kinetic_energy": "S 97%"}, {"frequency_cm-1": 318, "symmetry": "B", "relative_intensity": null, "raman_active": false, "kinetic_energy": "S 99%", "motion": "stretches Cu–S"}, {"frequency_cm-1": 325, "symmetry": "A (∥ c)", "relative_intensity": 6, "raman_active": true, "kinetic_energy": "S 99%", "motion": "stretches Cu–S"}, {"frequency_cm-1": 331, "symmetry": "E2", "relative_intensity": null, "raman_active": true, "kinetic_energy": "S 74%, Cu 24%", "motion": "stretches Cu–S"}, {"frequency_cm-1": 332, "symmetry": "E1 (⊥ c)", "relative_intensity": 3, "raman_active": true, "kinetic_energy": "S 73%, Cu 25%", "motion": "stretches Cu–S"}, {"frequency_cm-1": 349, "symmetry": "A (∥ c)", "relative_intensity": 2, "raman_active": true, "kinetic_energy": "S 100%"}, {"frequency_cm-1": 355, "symmetry": "B", "relative_intensity": null, "raman_active": false, "kinetic_energy": "S 100%"}, {"frequency_cm-1": 363, "symmetry": "E1 (⊥ c)", "relative_intensity": 22, "raman_active": true, "kinetic_energy": "S 85%"}, {"frequency_cm-1": 369, "symmetry": "E2", "relative_intensity": null, "raman_active": true, "kinetic_energy": "S 82%, Sn 16%"}, {"frequency_cm-1": 387, "symmetry": "B", "relative_intensity": null, "raman_active": false, "kinetic_energy": "S 81%, Sn 19%"}, {"frequency_cm-1": 390, "symmetry": "A (∥ c)", "relative_intensity": 14, "raman_active": true, "kinetic_energy": "S 82%, Sn 18%"}]}, "ground_state": {"method": "r²SCAN", "program": "our DFT code", "energy_above_hull_meV_per_atom": 11, "magnetic_order_without_4f_moments": "none"}, "notes_on_the_results": {"notes": ["The second strongest line, at 196 cm⁻¹, is 85% as strong as the strongest, so a small error could make them change places.", "The Born charges, as means over directions and each element's atoms, are 4.04 for Dy, 0.24 for Cu, 3.41 for Sn and −2.25 for S. A line's dipole needn't follow from the mean Born charges, since their principal values run from −2.90 to −1.59 for S."]}, "run_times": {"this_property": ["Our DFT code, r²SCAN DFPT Γ-point phonons, permittivity and Born charges with their ground state (24 atoms, 45 k-points, 288-point k-mesh for the field's response in a reduced basis): 52 min on 16 vCPUs (Intel Xeon)."]}}